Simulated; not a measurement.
{"formula": "Mg2Si", "space_group": "Fm-3m", "property": "relaxed structure and ground state", "method": {"name": "r²SCANh", "program": "dft", "in_general": "The crystal is relaxed with density functional theory in a plane-wave PAW code, using r²SCANh, a hybrid of r²SCAN with a tenth of exact exchange, with spin. DFT starts from a learned potential's guess (PET-MAD or PET-OMat) where that lies near the starting structure, and from the starting structure too where the guess goes far. A few collinear magnetic orders are tried wherever a moment survives, and the relaxation keeps the starting symmetry unless such an order lowers it. All this is at 0 K, for perfectly ordered crystals, without zero-point energy, spin–orbit coupling, a Hubbard U or long-range dispersion forces. Here r²SCAN relaxes each crystal first and searches its magnetic orders. r²SCANh then relaxes it again on a coarser k-mesh, and its energy is corrected to the usual mesh by the change that r²SCAN shows between the two. That leaves an error of about 2 meV per atom in an insulator, and up to 20 in a metal. Where both functionals give a crystal no moments and a gap of over 0.15 eV, and r²SCAN shows that the coarser mesh displaces its structure, that is corrected in the same way."}, "structure": {"cell": {"a": 6.33}, "sites": [["Mg", "8c", 0.25, 0.25, 0.25], ["Si", "4a", 0, 0, 0]], "relaxed_in": "r²SCANh", "starting_structure": "a measured one from the Crystallography Open Database", "before_relaxation": {"space_group": "Fm-3m", "cell": {"a": 6.35}, "sites": [["Mg", "8c", 0.25, 0.25, 0.25], ["Si", "4a", 0, 0, 0]]}}, "values": {"volume_Å3_per_atom": 21.14, "density_g_per_cm3": 2.01, "formation_energy_eV_per_atom": -0.211, "band_gap_eV": 0.78, "least_direct_gap_eV": 2.9, "magnetic_order": "none"}, "measured": ["Measured at an unlisted temperature: a = 6.350 Å (Zeitschrift für Metallkunde 66, 605, 1975; COD 1537740). The relaxed volume is 0.9% smaller."], "notes_on_the_results": {"notes": ["Relaxed Mg₂Si: space group Fm-3m, 3 atoms in the primitive cell, 21.14 Å³ per atom, 2.01 g/cm³", "Neighbours: Mg has 4 Si at 2.74 Å and 6 Mg at 3.17 Å. Si has 8 Mg at 2.74 Å [cube].", "Formation energy: −0.211 eV per atom, from hcp Mg (space group P6_3/mmc) and Si (space group Fd-3m).", "Magnetism: no moments.", "r²SCAN had relaxed the crystal to 21.22 Å³ per atom.", "Band gap (r²SCANh): 0.78 eV, indirect, from Γ to X. The least direct gap is 2.90 eV, at Γ. On this structure r²SCAN's gap is 0.44 eV, and its least direct gap is 2.48 eV."]}, "run_times": {"this_calculation": ["r²SCAN single point, 4 runs (3 atoms): from 1 s (864 k-points) to 2 s (9×9×9 k-mesh) on 4 vCPUs, summing to 6 s.", "r²SCAN relaxation (3 atoms, 7×7×7 k-mesh, 4 steps): 2 s on 4 vCPUs (Intel Xeon 6975P-C).", "r²SCANh relaxation (3 atoms, 5×5×5 k-mesh, 3 steps): 6 s on 16 vCPUs (Intel Xeon).", "r²SCAN single point with band energies, 4 runs (3 atoms, 7×7×7 k-mesh): from 1 s (bands at 17 k-points) to 2 s (bands at 72 k-points) on 4 vCPUs (Intel Xeon), summing to 5 s.", "r²SCANh single point (3 atoms, 6×6×6 k-mesh): 3 s on 16 vCPUs (Intel Xeon).", "r²SCANh single point with band energies (3 atoms, 6×6×6 k-mesh, bands at 1 k-point): 13 s on 16 vCPUs (Intel Xeon).", "Together these used 6.7 vCPU-minutes."]}}